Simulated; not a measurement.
{"formula": "AlPS4", "space_group": "I222", "property": "dielectric response", "method": {"name": "r²SCAN perturbation theory for the field, and r²SCAN+rVV10 finite displacements for the vibrations, at 0 K", "program": "dft", "known_error": "In our tests against measurements, in r²SCAN, electronic permittivities of main-group and closed-shell compounds were typically 4% too high (65 crystals), and static ones under 20 were 4% off (85, mostly measured at room temperature)."}, "notes": ["The indices and the reflectance, at normal incidence, hold well below the gap and above the vibrations, and the polarisability is by Clausius and Mossotti's relation. A single permittivity is a mean over directions, and the single index and the reflectance follow from the mean electronic permittivity. The principal indices are listed lowest first, and the birefringence is their spread.", "Tensors have x along a and y in the plane of a and b, and a Born tensor is that of the atom at its site's listed position, with a row for each direction of the field.", "The listed frequencies are harmonic, at Γ and transverse, with each degenerate set given once. Stability away from Γ wasn't calculated.", "The static permittivity is for a cell that keeps its shape, so it leaves out any part from a piezoelectric strain.", "The remaining notes are on the crystal's structure and ground state.", "The gap in r²SCAN+rVV10 is typically 20 to 30% too narrow, by our tests."], "values": {"static_permittivity": 5.19, "electronic_permittivity": 4.0, "ionic_permittivity": 1.19, "refractive_index": 2.0, "principal_refractive_indices": [1.866, 1.94, 2.181], "birefringence": 0.316, "reflectance_below_the_gap": 0.111, "electronic_polarisability_Å3_per_formula_unit": 17.5, "static_permittivity_tensor": [[7.4, 0, 0], [0, 3.88, 0], [0, 0, 4.3]], "electronic_permittivity_tensor": [[4.76, 0, 0], [0, 3.48, 0], [0, 0, 3.76]], "born_charges_e": [{"site": "Al", "mean": 2.24, "tensor": [[3.96, 0, 0], [0, 1.27, 0], [0, 0, 1.5]]}, {"site": "P", "mean": 2.52, "tensor": [[3.96, 0, 0], [0, 1.72, 0], [0, 0, 1.87]]}, {"site": "S", "mean": -1.19, "tensor": [[-1.98, 0.17, 0.11], [0.11, -0.75, -0.29], [0.11, -0.37, -0.84]]}], "infrared_active_frequencies_cm-1": [73, 130, 136, 214, 224, 334, 387, 393, 446, 564, 570, 590], "permittivity_that_each_adds": [0.0, 0.05, 0.07, 0.01, 0.0, 0.01, 0.01, 0.01, 0.85, 0.1, 0.07, 0.02], "other_optical_frequencies_cm-1": [145, 348, 427], "highest_polar_longitudinal_frequency_cm-1": 600}, "structure": {"cell": {"a": 5.652, "b": 5.681, "c": 9.124}, "sites": [["Al", "2a", 0, 0, 0], ["P", "2b", 0.5, 0, 0], ["S", "8k", 0.2233, 0.2941, 0.3765]], "relaxed_in": "r²SCAN+rVV10", "starting_structure": "a calculated one from the Materials Project"}, "ground_state": {"method": "r²SCAN+rVV10", "program": "dft", "energy_above_hull_meV_per_atom": 10, "magnetic_order": "none"}, "notes_on_the_results": {"notes": ["Of the 1.19 that the ions add to the mean permittivity, 0.85 comes from the vibration at 446 cm⁻¹ (kinetic energy 46% Al, 31% S and 23% P) and 0.10 from that at 564 cm⁻¹ (51% P and 41% S). The polar vibrations' mean frequency, weighted by what each adds and taken over inverse squares, is 359 cm⁻¹. That leaves out those under 136 cm⁻¹, which together add only 0.05.", "The lowest optical vibration's kinetic energy is 100% S, and the highest one's 46% P, 30% S and 23% Al.", "The remaining notes are on the crystal's structure and ground state.", "The crystal lies 10 meV per atom above another structure of this formula, one built by analogy with a form of GaPS₄, in space group P2_1/c."]}, "run_times": {"this_property": ["r²SCAN+rVV10 finite-difference Γ-point phonons with their ground state (6 atoms, 5×5×5 k-mesh): 33 s on 16 vCPUs (AMD EPYC).", "r²SCAN DFPT permittivity and Born charges with their ground state (6 atoms, 5×5×5 k-mesh, further k-points of its own for the field's response): 6 s on 16 vCPUs (AMD EPYC).", "Together these used 10 vCPU-minutes."]}}